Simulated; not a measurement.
{"formula": "RbCl", "space_group": "Fm-3m", "property": "the electronic and static permittivities, Born charges and optical vibrations at Γ", "method": {"name": "the dielectric response, starting from the crystal as relaxed in PBE0", "program": "our DFT code", "run_in": "PBE0", "as_run": ["Our DFT code calculated the response to a field and the vibrations at Γ by perturbation theory in PBE0, for the relaxed crystal."], "by_quantity": ["birefringence: PBE0, of the electrons alone, at long wavelengths; in size", "refractive index: PBE0, of the electrons alone, at long wavelengths"], "in_general": "Perturbation theory gives the electronic permittivity and, except in most magnets, the Born charges. Where it can't take the ground state's functional, another stands in. Harmonic vibrations give the ions' part. Against measurements, r²SCAN's electronic permittivity was typically 5% off (HSE06's 2%), at worst 31% high or 66% low, and the top frequency 3%. Across 120 crystals, r²SCAN's static permittivity was typically 4% off below 20, and 21% above. Our DFT code gives the electrons' response and force constants. A repeat uses VASP. Our own scripts take slopes where runs give only forces or Berry phases, impose symmetry and sum rules, find the modes, and apply Gonze and Lee's formulas."}, "notes": ["Our DFT code calculated the response to a field and the vibrations at Γ by perturbation theory in PBE0, for the relaxed crystal."], "values": {"electronic_permittivity": 2.19, "static_permittivity": 5.4, "refractive_index": 1.479, "birefringence": 0, "lowest_optical_vibration_at_Γ_in_cm⁻¹": 106, "highest_vibration_at_Γ_without_the_longitudinal_shift_in_cm⁻¹": 106, "highest_vibration_at_Γ_with_the_longitudinal_shift_in_cm⁻¹": 166}, "structure": {"cell": {"a": 6.655}, "sites": [["Rb", "4a", 0, 0, 0], ["Cl", "4b", 0.5, 0.5, 0.5]], "relaxed_in": "PBE0", "starting_structure": "a measured one from the Crystallography Open Database"}, "notes_on_the_results": {"notes": ["Electronic permittivity ε∞, with the ions held: 2.19. Well below the gap and above the vibrations, the mean gives a refractive index of 1.479.", "Born charges in e, as means over directions: Rb +1.16, Cl −1.16.", "Static permittivity, with the ions free and the cell held: 5.36. The ions' part comes from the vibration at 106 cm⁻¹, whose kinetic energy is 71% Cl and 29% Rb.", "Optical vibrations at Γ, without the longitudinal shift, in cm⁻¹: 106* (×3). Those marked * are infrared-active. With the field that a long polar wave brings, the highest frequency in any direction is 166 cm⁻¹."]}, "run_times": {"this_calculation": ["Our DFT code, PBE0 DFPT Γ-point phonons with their ground state (2 atoms, 5×5×5 k-mesh): 47 s on 16 vCPUs (Intel Xeon).", "Our DFT code, PBE0 single point (2 atoms, 3×3×3 k-mesh): 9 s on 16 vCPUs (Intel Xeon).", "Our DFT code, PBE0 DFPT permittivity and Born charges with their ground state (2 atoms, 3×3×3 k-mesh): 3 s on 16 vCPUs (Intel Xeon).", "Together these used 16 vCPU-minutes."]}}